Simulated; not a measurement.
{"property": "how strain changes a hop's barrier", "host": "rock-salt MgO", "formula": "MgO", "defect": "S on a site of O paired with a vacancy of O", "symbol": "S_O–v_O", "method": "Plane-wave PAW DFT, in a supercell of 160 sites with one k-point away from Γ, Gaussian smearing of 0.01 eV and no symmetry, at 0 K and without vibrations, dispersion or spin–orbit coupling. The starts are the lowest form and the highest saddle of the lowest path for long-range travel that a search with elastic bands had found in r²SCAN, without strain and with an older build. That path keeps the vacancy within 4.3 Å of the guest. r²SCAN relaxed the atoms to 0.005 eV/Å without strain, and to 0.01 at each strain of the series. The saddle, to twice those forces, came from a minimum-mode search that tested its curvature and order once but not its ends, and was mostly followed by relaxations across that mode and our own Newton steps along it. HSE06 and PBEsol each moved the atoms again, without strain. Each method has its own lattice and elastic constants, and its cutoff's middle is 570 eV in r²SCAN, 510 eV in HSE06 and 510 eV in PBEsol. Each relaxed cell was searched for lower electronic states. A strained one starts from the unstrained structure and magnetic order, so another form may come lower under strain. Dipoles come from the stress less the perfect supercell's, averaged over the defect's own symmetry. Charged formation energies have Kumagai and Oba's correction, with r²SCAN's static permittivity and its slope in the strain. Their dipoles take the band edge's own slope, in place of the program's estimated offset. A barrier is a plain difference of energies.", "known_error": "This kind missed its check against measurements. The main methods missed five measured migration volumes, all small, by 93% of their mean size on average. Only one was in a host with a gap, germanium, where r²SCAN has the right sign but over twice the size. No saddle's anisotropy was checked. A migration volume can depend on the supercell's size, mostly in oxides and Ge. In r²SCAN a larger supercell changed 13 of 77 migration volumes by over 10% and 0.5 Å³, with a median of 19% among those. Ten of them were among the 32 in oxides, and two among the five in Ge.", "definitions": "Strain and stress are positive in tension. The conventional cell's a lies along x and its b in the plane of x and y, and tensors are listed as xx, yy, zz, yz, xz and xy. The elastic dipole is minus the formation energy's slope in the strain, with the atoms' chemical potentials fixed. The relaxation volume is that energy's slope in the pressure, where 1 Å³ is 6.24 meV/GPa. It's the crystal's change of volume at a fixed number of sites. An atom's listed neighbours are only its nearest, and may leave out bonds that are over about a tenth longer. So these volumes and the series leave out the new site that a vacancy's atom may take elsewhere, which its formation volume and enthalpy would include. A charged defect's values depend on where its electrons go, and have the Fermi level tied to the valence band's top unless they name the conduction band. Where a strain splits either edge, dipoles and slopes take its mean. The barrier is the saddle's energy over the lowest form's, which needn't lie beside it, and leaves out the defect's formation. The migration dipole is the saddle's less the mean over the lowest form's orientations, and a positive migration volume means that pressure raises the barrier. Under biaxial strain the crystal is a film on the named plane with a free face, and under uniaxial stress a bar along the named direction with free sides, both by linear elasticity. Slopes are for the printed orientation under each equivalent plane or direction. The series takes at each sign the one that lowers the energy most, as if the defect could turn, and does so for the form and the saddle separately, so it gives the easiest copy of this hop, which needn't be enough for long-range travel. The barrier's slopes hold only while a strain splits the lowest form's orientations by less than kT.", "notes": ["This charge needn't be the stable one at a given Fermi level."], "host_crystal": {"space_group": "Fm-3m", "a_b_c_Å": {"r²SCAN": [4.204, 4.204, 4.204], "HSE06": [4.202, 4.202, 4.202], "PBEsol": [4.215, 4.215, 4.215]}, "volume_per_atom_Å3": {"r²SCAN": 9.29, "HSE06": 9.27, "PBEsol": 9.36}, "bulk_modulus_GPa": {"r²SCAN": 167, "HSE06": 167, "PBEsol": 157}, "elastic_constants_in_r²SCAN_GPa": {"C11": 310, "C12": 95, "C44": 157}, "band_gap_eV": {"r²SCAN": 5.69, "HSE06": 6.55, "PBEsol": 4.62}, "gap_under_pressure_meV_per_GPa": {"r²SCAN": 61.2, "HSE06": 64.5, "PBEsol": 61.0}}, "lowest_form": {"charge": 2, "net_spin_μB": 0, "structure_in_r²SCAN": {"point_group_within_0.1_Å": "mm2", "in_words": "One S has 6 Mg at 2.25 to 2.37 Å, and lies 0.16 Å from a site of O, which in the perfect crystal has 6 neighbours at a mean 2.10 Å. A site of O, which in the perfect crystal has 6 neighbours at a mean 2.10 Å, is empty, with 6 Mg at 2.29 to 2.37 Å from its middle. The host's other largest moves are Mg by 0.34 Å and Mg by 0.34 Å.", "nearest_atoms_Å": ["S -1.00 -1.00 0.00", "Mg -1.36 1.23 0.00", "Mg 1.23 -1.36 0.00", "Mg -1.11 -1.12 -2.28", "Mg 0.98 0.98 -2.29", "Mg -1.12 -1.12 2.28", "Mg 0.98 0.98 2.29", "Mg 1.00 3.31 0.00", "Mg 3.30 1.00 0.00", "Mg -3.36 -1.11 0.00", "Mg -1.11 -3.36 0.00"]}, "Bader_charges_and_volumes_in_r²SCAN": "S -1.69 e and 23.0 Å³; the perfect host's Mg +1.74 e and 4.4 Å³; the perfect host's O -1.74 e and 14.1 Å³", "elastic_dipole_eV": {"r²SCAN": [23.4, 23.4, 24.4, 0.0, 0.0, -3.7], "HSE06": [22.9, 22.9, 24.0, 0.0, 0.0, -3.6], "PBEsol": [22.0, 22.0, 22.8, 0.0, 0.0, -3.4]}, "relaxation_volume_Å3": {"r²SCAN": 22.8, "HSE06": 22.4, "PBEsol": 22.7}, "relaxation_volume_with_the_Fermi_level_at_the_conduction_band_Å3": {"r²SCAN": 42.4, "HSE06": 43.0, "PBEsol": 42.2}}, "saddle": {"charge": 2, "net_spin_μB": 0, "structure_in_r²SCAN": {"point_group_within_0.1_Å": "m", "in_words": "One S has 6 Mg at 2.26 to 2.34 Å, and lies on a site of O, which in the perfect crystal has 6 neighbours at a mean 2.10 Å. One O lies between the sites, with 2 Mg at 1.82 to 1.84 Å and 2 Mg at 2.22 Å. A site of O, which in the perfect crystal has 6 neighbours at a mean 2.10 Å, is empty, with 6 Mg at 2.16 to 2.37 Å from its middle. A second has the same distances. The host's other largest moves are Mg by 0.43 Å.", "nearest_atoms_Å": ["S -0.77 -1.62 0.77", "O 0.26 0.80 -0.26", "Mg 1.52 0.37 -1.51", "Mg -1.04 0.67 1.03", "Mg 1.23 2.56 0.68", "Mg -0.68 2.56 -1.22", "Mg -0.75 -1.88 -1.48", "Mg 1.28 0.40 3.07", "Mg 1.48 -1.88 0.75", "Mg -3.07 0.40 -1.28", "Mg -0.77 0.42 -3.59", "Mg 3.60 0.42 0.78", "Mg -3.07 -1.71 0.80", "Mg -0.81 -1.70 3.07", "Mg -0.81 -3.96 0.81"]}, "Bader_charges_and_volumes_in_r²SCAN": "S -1.69 e and 22.0 Å³; O -1.71 e and 17.8 Å³", "elastic_dipole_eV": {"r²SCAN": [30.6, 29.8, 30.6, 1.5, -9.1, -1.5], "HSE06": [30.1, 29.4, 30.1, 1.5, -9.0, -1.5], "PBEsol": [29.0, 27.8, 29.0, 1.4, -8.7, -1.4]}, "relaxation_volume_Å3": {"r²SCAN": 29.2, "HSE06": 28.7, "PBEsol": 29.1}, "relaxation_volume_with_the_Fermi_level_at_the_conduction_band_Å3": {"r²SCAN": 48.8, "HSE06": 49.4, "PBEsol": 48.6}}, "hop": {"largest_moves_between_its_ends": "O by (2.1, 0.0, 2.1) Å", "barrier_eV": {"r²SCAN": 2.49, "HSE06": 2.42, "PBEsol": 2.32}, "migration_dipole_eV": {"r²SCAN": [7.0, 6.1, 7.0, 1.5, -9.1, -1.5], "HSE06": [6.9, 6.2, 6.9, 1.5, -9.0, -1.5], "PBEsol": [6.7, 5.6, 6.7, 1.4, -8.7, -1.4]}, "migration_volume_Å3": {"r²SCAN": 6.4, "HSE06": 6.4, "PBEsol": 6.5}, "slopes_of_the_barrier": {"meV_per_%_of_biaxial_strain": {"(0 0 1), (1 0 0)": {"r²SCAN": -88, "HSE06": -87, "PBEsol": -81}, "(0 1 0)": {"r²SCAN": -102, "HSE06": -97, "PBEsol": -100}}, "meV_per_%_of_strain_under_uniaxial_stress": {"[1 1 0], [0 1 -1]": {"r²SCAN": -26, "HSE06": -25, "PBEsol": -23}, "[1 -1 0], [0 1 1]": {"r²SCAN": -58, "HSE06": -58, "PBEsol": -54}, "[1 0 -1]": {"r²SCAN": -144, "HSE06": -141, "PBEsol": -139}, "[1 0 1]": {"r²SCAN": 48, "HSE06": 48, "PBEsol": 45}}}, "classical_rates_with_an_assumed_prefactor_of_1e13_per_s": {"at_400_°C": {"log10_of_hops_per_s": {"r²SCAN": -5.6, "HSE06": -5.2, "PBEsol": -4.4}, "factor_at_1_GPa_of_pressure": {"r²SCAN": 0.5, "HSE06": 0.5, "PBEsol": 0.5}, "range_of_the_methods_in_decades": 1.3}}}, "agreement_of_the_methods": "Each of the defect's volumes and slopes has 3 methods. Of the 11 that aren't close to zero, they agree on every sign, and their range is a median 4% of the largest size.", "series_in_r²SCAN": {"hydrostatic_pressure": {"volume_change_%": [-1.5, 0.0, 1.5], "pressure_GPa": [2.58, 0.0, -2.42], "lowest_form": {"mean_distance_from_S_to_its_6_nearest_Mg_Å": [2.291, 2.303, 2.315], "mean_distance_from_an_empty_site_of_O_to_its_neighbours_Å": [2.306, 2.322, 2.338]}, "saddle": {"mean_distance_from_S_to_its_6_nearest_Mg_Å": [2.286, 2.299, 2.311], "mean_distance_from_an_empty_site_of_O_to_its_neighbours_less_any_that_has_left_its_site_Å": [2.27, 2.284, 2.298]}, "barrier_eV": [2.591, 2.49, 2.39]}, "biaxial_strain_on_(0 0 1)_unless_another_is_named": {"strain_%": [-2.0, -1.0, 0.0, 1.0, 2.0], "stress_GPa": [-7.88, -3.7, 0.0, 3.26, 6.12], "volume_change_per_unit_strain": 1.39, "lowest_form": {"plane": ["(0 0 1)", "(0 0 1)", null, "(0 1 0)", "(0 1 0)"], "mean_distance_from_S_to_its_6_nearest_Mg_Å": [2.281, 2.292, 2.303, 2.314, 2.326], "mean_distance_from_an_empty_site_of_O_to_its_neighbours_Å": [2.294, 2.308, 2.322, 2.337, 2.353]}, "saddle": {"plane": ["(0 0 1)", "(0 0 1)", null, "(0 1 0)", "(0 1 0)"], "mean_distance_from_S_to_its_6_nearest_Mg_Å": [2.273, 2.286, 2.299, 2.307, 2.317], "mean_distance_from_an_empty_site_of_O_to_its_neighbours_less_any_that_has_left_its_site_Å": [2.257, 2.271, 2.284, 2.296, 2.308]}, "barrier_eV": [2.675, 2.589, 2.49, 2.396, 2.309]}, "uniaxial_stress_along_[1 1 0]_unless_another_is_named": {"strain_%": [-1.0, 0.0, 1.0], "stress_GPa": [-3.4, 0.0, 3.19], "volume_change_per_unit_strain": 0.66, "lowest_form": {"direction": ["[1 1 0]", null, "[1 -1 0]"], "mean_distance_from_S_to_its_6_nearest_Mg_Å": [2.3, 2.303, 2.311], "mean_distance_from_an_empty_site_of_O_to_its_neighbours_Å": [2.316, 2.322, 2.329]}, "saddle": {"direction": ["[1 0 1]", null, "[1 0 -1]"], "mean_distance_from_S_to_its_6_nearest_Mg_Å": [2.295, 2.299, 2.303], "mean_distance_from_an_empty_site_of_O_to_its_neighbours_less_any_that_has_left_its_site_Å": [2.278, 2.284, 2.29]}, "barrier_eV": [2.486, 2.49, 2.379]}}, "run_times": ["r²SCAN relaxation and search for lower states of the perfect supercell, in the DFT code (160 atoms): 104 s on 8 vCPUs (AMD EPYC).", "r²SCAN relaxation and search for lower states, in the DFT code (159 atoms): 104 s on 8 vCPUs (AMD EPYC).", "r²SCAN relaxations and searches for lower states under strain of the perfect supercell, in the DFT code, 7 runs (160 atoms): 143 to 324 s each on 8 vCPUs (AMD EPYC).", "r²SCAN relaxations and searches for lower states under strain, in the DFT code (159 atoms): 1,184 s on 8 vCPUs (AMD EPYC 9755).", "r²SCAN saddle search and search for lower states, in the DFT code (159 atoms): 2,315 s on 8 vCPUs (Intel Xeon).", "r²SCAN saddle searches and searches for lower states under strain, in the DFT code (159 atoms): 1,256 s on 8 vCPUs (AMD EPYC 9755).", "HSE06 relaxation and search for lower states of the perfect supercell, in the DFT code (160 atoms): 27 s on one H100.", "HSE06 relaxation and search for lower states, in the DFT code (159 atoms): 25 s on one H100.", "HSE06 saddle search and search for lower states, in the DFT code (159 atoms): 25 s on one H100.", "PBEsol relaxation and search for lower states of the perfect supercell, in the DFT code (160 atoms): 60 s on 8 vCPUs (AMD EPYC).", "PBEsol relaxation and search for lower states, in the DFT code (159 atoms): 108 s on 8 vCPUs (AMD EPYC 9755).", "PBEsol saddle search and search for lower states, in the DFT code (159 atoms): 95 s on 8 vCPUs (AMD EPYC 9755)."]}